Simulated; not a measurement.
{"formula": "Ag2CdGeS4", "space_group": "Pmn2_1", "property": "band gap's change with temperature", "method": {"name": "the non-adiabatic theory of Allen, Heine and Cardona, with r²SCAN's electrons and harmonic phonons from displaced atoms in a supercell, and a learned potential's thermal expansion", "program": "VASP 6.6.1, with our DFT code for the Born charges, the electronic permittivity and the expansion's effect on the gap; UPET 0.3.1 for the learned potentials; phonopy 4.13.0 to test the phonons; and our own scripts for the force constants, the longest polar waves, Fröhlich's estimate and the expansion", "known_error": "In our tests on tetrahedral group IV, III–V and II–VI semiconductors, 12 slopes near 300 K were typically 12% off measurement, mostly too gentle, and 15 zero-point shifts 40% off (most against the values in Miglio et al., arXiv:2011.12765), mostly too large in size, but other crystals may err far more: in LiH the method missed nearly all of the gap's measured fall from 0 to 300 K."}, "notes": ["Each shift, and each change of the cell, is from the static crystal, whose atoms are at rest. A band edge's shift is positive upward in energy. The edges' wave vectors are the ground state's, and a real or warm crystal may order its valleys otherwise. Excitons, spin–orbit coupling and the phonons' anharmonicity are left out.", "The thermal expansion is by the quasi-harmonic approximation to first order, in the learned potential PET-OMAD, on a structure that the potential relaxed and DFT didn't. Its strains are put on the cell that is given, and DFT gives their effect on the gap.", "Such potentials' expansions are typically 10 to 20% off measurement, and sometimes far more, and they often err on which axis expands more.", "The phonons were calculated in one supercell, of 64 atoms and with one wave vector for its electrons, and interpolated to a mesh of 10×10×12, with a correction for longer polar waves.", "A broadening of the levels by 20 meV leaves the polar phonons' part of the slope unsure by about 20%, and usually too steep.", "The interpolation has the atoms' dipoles but not their quadrupoles, which overstates the piezoelectric coupling to sound, and can steepen the gap's fall by a few hundredths of a meV/K.", "The real gap of some compounds of Ag widens with warming. If this is such a crystal, even the slope's sign may be wrong. After our tests, and with our DFT code, this method gave PbTe +0.03 meV/K in all and −0.08 at a fixed lattice, against a measured +0.3 to +0.5 (quoted in arXiv:1809.02643).", "Fröhlich's binding, αħω, is what the field of the polar phonons alone would give a carrier at its band edge, and is only for comparison. Its mass is the square of the mean of √m over directions and over the edge's bands, a polar phonon's energy from the edge.", "The gap at 300 K is the ground state's gap plus the shift, so it has that gap's error.", "The remaining notes are on the crystal's structure and ground state.", "r²SCAN puts Cu's and Ag's filled d levels too high, so such a compound's gap is typically 0.6 to 1.1 eV too narrow, and can close."], "caution": "Some of these results are doubtful; see the notes after them.", "values": {"slope_at_300_K_meV_per_K": -0.22, "zero_point_shift_meV": -93, "shift_at_300_K_meV": -121, "change_from_0_to_300_K_meV": -28, "band_gap_at_300_K_in_r²SCAN_eV": 0.96, "by_vibrations_at_a_fixed_lattice": {"slope_at_300_K_meV_per_K": -0.2, "zero_point_shift_meV": -82, "shift_at_300_K_meV": -109}, "by_thermal_expansion": {"slope_at_300_K_meV_per_K": -0.03, "zero_point_shift_meV": -12, "shift_at_300_K_meV": -12}, "valence_edge_at_a_fixed_lattice": {"at": "Γ", "slope_at_300_K_meV_per_K": 0.07, "zero_point_shift_meV": 43, "shift_at_300_K_meV": 49}, "conduction_edge_at_a_fixed_lattice": {"at": "Γ", "slope_at_300_K_meV_per_K": -0.12, "zero_point_shift_meV": -39, "shift_at_300_K_meV": -60}, "frohlich_coupling": {"hole": 1.0, "electron": 0.47}, "frohlich_binding_meV": {"hole": 31, "electron": 14}, "frohlich_mass_m_e": {"hole": 0.87, "electron": 0.17}, "mean_electronic_permittivity": 6.3, "mean_static_permittivity": 9.3, "mean_polar_phonon_meV": 30, "mean_phonon_meV": 22, "rms_displacement_along_one_axis_pm": {"S": {"0 K": 5.4, "300 K": 12.7}, "Ge": {"0 K": 4.2, "300 K": 10.5}, "Ag": {"0 K": 5.7, "300 K": 18.5}, "Cd": {"0 K": 4.9, "300 K": 14.4}}, "volume_change_in_a_learned_potential_percent": {"0 K": 0.5, "300 K": 0.69}, "axes_change_at_300_K_in_a_learned_potential_percent": {"a": -0.19, "b": 0.51, "c": 0.38}}, "measured": ["Measured on Ag2CdGeS4 (orthorhombic): band gap 2.32 eV.", "Measured on CdAg2GeS4 (Pna21): band gap 2.32 eV (UV/vis/NIR diffuse reflectance).", "Measured on Ag2CdGeS4 (Pna21): optical gap 2.32 eV (at an unstated temperature, by diffuse reflectance spectroscopy)."], "structure": {"cell": {"a": 7.79, "b": 7.096, "c": 6.656}, "sites": [["Ag", "4b", 0.242, 0.1725, 0], ["Cd", "2a", 0, 0.3583, 0.4812], ["Ge", "2a", 0, 0.6734, 0.9847], ["S", "2a", 0, 0.3809, 0.8657], ["S", "2a", 0, 0.68, 0.319], ["S", "4b", 0.2317, 0.8308, 0.8778]], "relaxed_in": "r²SCAN", "starting_structure": "a calculated one from the Materials Project"}, "ground_state": {"method": "r²SCAN", "program": "our DFT code", "energy_above_hull_meV_per_atom": 0, "band_gap_eV": 1.08, "magnetic_order": "none"}, "notes_on_the_results": {"notes": ["A second learned potential, PET-MAD, gives its own expansion, likewise of a structure that it relaxed, which moves the gap by −12 meV at 0 K and −13 meV at 300 K, with a slope of −0.025 meV/K.", "Halving that mesh moves the shifts at 0 and 300 K by 16 and 5 meV, and the slope by 0.05 meV/K.", "Ag moves so far that anharmonicity, which is left out, probably matters at 300 K.", "In VASP's runs for the vibrations, the gap between the wave vectors of the ground state's edges is 1.05 eV before any shift."]}, "run_times": {"this_property": ["Our DFT code, r²SCAN single point, 8 runs (16 atoms): from 27 s (72 k-points) to 40 s (120 k-points) on 4 vCPUs (AMD EPYC), summing to 4.7 min.", "Our DFT code, r²SCAN DFPT permittivity and Born charges with their ground state (16 atoms, 72 k-points, 294-point k-mesh for the density and further k-points of its own for the field's response): 2.9 min on 16 vCPUs (AMD EPYC).", "The learned potential PET-OMAD, relaxation, and quasi-harmonic phonons in supercells (16-atom unit cell): 3.2 min on 4 vCPUs (AMD EPYC).", "Our DFT code, r²SCAN single point with band energies, 7 runs (16 atoms, 36 k-points, bands at 46 k-points): 12 to 21 s each on 16 vCPUs (AMD EPYC), summing to 1.9 min.", "The learned potential PET-MAD, relaxation, and quasi-harmonic phonons in supercells (16-atom unit cell): 4.1 min on 4 vCPUs (AMD EPYC)."]}}